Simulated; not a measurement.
{"formula": "Ba2Au3Sn4Ge", "space_group": "P-4m2", "property": "optical response and colour of a metal", "method": {"name": "r²SCAN", "program": "dft", "known_error": "In our tests on 21 metals, its reflectance near 633 nm missed the measured one by 4 percentage points in the median, but by 19 to 28 in copper, TiN and AuAl₂, and in an earlier test by 38 in VN."}, "notes": ["The spectrum is that of independent particles, without local fields or spin–orbit coupling. The free electrons' damping isn't calculated, but taken as 0.1 eV. The transitions between bands are smeared by 0.1 eV, and their lifetimes, which would smooth peaks and dips, are left out.", "A reflectance is a flat surface's at normal incidence, and the colour is that of its mirror reflection in daylight. They and ε are means over polarisations. The film is free-standing and has that mean ε, and the sunlight is AM1.5G. The sphere is far smaller than the wavelength, and a value for a range is a mean over photon energy.", "r²SCAN puts the filled d bands of Au too high, so any transitions from them begin too low, in a true metal by some tenths of an eV.", "The lowest plasmon is taken as the first energy at which ε₁ rises through zero with an ε₂ under 2, or under 5 if that zero is sharp. The strongest peak of energy loss can lie far higher. Over 8 eV ε₁ often grazes zero, so the plasmon can be many eV wide, and another zero could have counted. Its energy hasn't been tested against measurement."], "structure": {"cell": {"a": 4.884, "c": 11.114}, "sites": [["Ba", "2g", 0, 0.5, 0.2437], ["Au", "1a", 0, 0, 0], ["Au", "2g", 0, 0.5, 0.6282], ["Sn", "1c", 0.5, 0.5, 0.5], ["Sn", "1d", 0, 0, 0.5], ["Sn", "2g", 0, 0.5, 0.8742], ["Ge", "1b", 0.5, 0.5, 0]], "relaxed_in": "r²SCAN", "starting_structure": "a calculated one from the Alexandria database"}, "values": {"unscreened_plasma_energy_of_free_electrons_eV": 3.67, "least_unscreened_plasma_energy_over_polarisations_eV": 2.17, "polarisation_of_plasmon_and_onset": "across c", "lowest_plasmon_eV": 11.26, "interband_onset_eV": null, "reflectance_percent": {"450 nm": 54, "550 nm": 55, "633 nm": 55, "650 nm": 56}, "permittivity_at_633_nm": {"ε1": -1.3, "ε2": 18}, "interband_ε2": {"0.5 eV": 88, "0.75 eV": 49, "1 eV": 27, "1.25 eV": 22, "1.5 eV": 17, "2 eV": 18, "3 eV": 12, "5 eV": 5.7}, "plasmonic_quality_−ε1/ε2_at_633_nm": 0.07, "colour_CIELAB": {"L*": 79, "a*": 0, "b*": 2, "C*": 2}, "sunlight_absorbed_by_an_opaque_piece_percent": 39, "daylight_through_a_10_nm_film_percent": 26, "width_of_hyperbolic_range_eV": 0.0, "absorption_of_a_small_sphere_in_water_um2_per_um3": {"400 to 700 nm": 17, "700 to 1350 nm": 5.8}, "mean_interband_ε2_from_800_to_2500_nm": 36}, "ground_state": {"method": "r²SCAN", "program": "dft", "energy_above_hull_meV_per_atom": 13, "magnetic_order": "none"}, "notes_on_the_results": {"notes": ["The free electrons' plasma energy is 3.67 eV (4.2 across c and 2.2 along c). The plasmon is given for light polarised across c, where the crystal conducts best. With the transitions between bands, the lowest plasmon lies at 11.26 eV, where that polarisation's ε₁ rises through zero and ε₂, with the free electrons' part, is 0.88.", "For light polarised across c, the ε₂ of the transitions between bands is already over 1 at 0.3 eV, the lowest energy that is looked at, so no onset is given. A clear window, in which it stays under 1 just above the plasmon, is looked for only where the plasmon lies under 5 eV.", "At 633 nm, by axis, ε is −5.9 + 18i across c and 7.7 + 19i along c. Depending on the polarisation, it reflects 59% across c and 48% along c, a contrast of 11 points.", "The absorption of a small sphere of it in water has no strong, clear peak between 0.5 and 5 eV, but rises to 88 μm² per μm³ by 5 eV. The sphere's plasmon needs ε₁ near −3.5 and a small ε₂.", "From 1.03 eV to 2.98 eV, ε₁ is negative for one polarisation and positive for another, and that is the widest of several such stretches. But to count as hyperbolic it has to be larger in size than ε₂ in both, and no such range is 0.05 eV wide. Within that stretch it comes nearest at 1.54 eV, where ε is −8.9 + 19i across c and 6.2 + 14i along c."]}, "run_times": {"this_property": ["r²SCAN single point with independent-particle optics (10 atoms, 256 k-points, 128-point k-mesh for the optics, 157 bands, k·p interpolation between the k-points): 1.8 min on 4 vCPUs (AMD EPYC)."]}}